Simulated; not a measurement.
{"formula": "Na2Mn(SeO4)2·2H2O", "space_group": "P2_1/c", "property": "magnetic ground state among collinear orders", "method": {"name": "r²SCAN+U (U = 1.7 eV on Mn)", "program": "dft", "known_error": "On oxides and halides with a U in our tests, it told rightly whether a magnet has a net moment or is an antiferromagnet in 158 of 184, missed measured ordered moments by 0.3 μB on average, and gave an order to 10 of 11 that really have none. Its competing phases and elements may have used one too. Put on one zero, their energies agreed within 0.13 meV per atom in nine of ten, but about one magnetic run in fifty ended in another state."}, "notes": ["The moments are spins alone, and a site's is that within a sphere whose radius is about 0.4 of its atom's shortest bond.", "In our tests on oxides of divalent Mn or Ni, the gap in r²SCAN with a U was mostly too narrow, by up to 1.8 eV."], "caution": "Some of these results are doubtful; see the notes after them.", "values": {"magnetic_order": "antiferromagnetic", "kind_of_order_is_decided_in_this_method": true, "net_moment_μB_per_formula_unit": 0.0, "site_moments_μB": {"Mn": [4.27, -4.27]}, "list_of_orders": [{"order": "the ground state's order (spins opposed in all of the Mn–Mn pairs at 5.72 Å, none at 5.86 Å and half at 7.21 Å)", "energy_meV_per_magnetic_atom": -3.3}, {"order": "spins opposed in all of the Mn–Mn pairs at 5.72 Å, all at 5.86 Å and half at 7.21 Å", "energy_meV_per_magnetic_atom": -3.3}, {"order": "spins opposed in none of the Mn–Mn pairs at 5.72 Å, none at 5.86 Å and all at 7.21 Å", "energy_meV_per_magnetic_atom": -0.1}, {"order": "spins opposed in none of the Mn–Mn pairs at 5.72 Å, all at 5.86 Å and none at 7.21 Å", "energy_meV_per_magnetic_atom": 0.0}, {"order": "parallel spins", "energy_meV_per_magnetic_atom": 0}]}, "structure": {"cell": {"a": 5.861, "b": 13.244, "c": 5.719, "beta": 106}, "sites": [["Na", "4e", 0.4267, 0.1234, 0.7658], ["Mn", "2a", 0, 0, 0], ["H", "4e", 0.0978, 0.2048, 0.0004], ["H", "4e", 0.3058, 0.154, 0.1915], ["Se", "4e", 0.2283, 0.6186, 0.067], ["O", "4e", 0.0316, 0.1729, 0.4969], ["O", "4e", 0.1883, 0.1411, 0.0346], ["O", "4e", 0.2413, 0.5392, 0.8462], ["O", "4e", 0.2773, 0.5539, 0.3248], ["O", "4e", 0.4458, 0.6995, 0.0855]], "relaxed_in": "r²SCAN+U (U = 1.7 eV on Mn)", "starting_structure": "a measured one from the Crystallography Open Database"}, "ground_state": {"method": "r²SCAN+U", "program": "dft", "energy_above_hull_meV_per_atom": 1}, "notes_on_the_results": {"notes": ["By their coarse meshes of k-points, the list's energies can be several meV off.", "Spins are opposed in all of the Mn–Mn pairs at 5.72 Å and in none at 5.86 Å. The spins form (001) layers 2.7 Å apart, two up and two down.", "This is the lowest state found from eight collinear starts. The list's distances and energies, per Mn, are from rougher runs with fewer k-points, on the structure relaxed from parallel spins. With the full k-points, and relaxed only where that promised a gain, this state lies 3.3 meV per Mn below parallel spins. Relaxing this order promised next to no gain, so its structure is the one to which the parallel start relaxed. The list leaves out further states, from 0.0 up."]}}